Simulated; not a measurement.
{"formula": "Ba2CrNbO6", "space_group": "P6_3/mmc", "property": "band gap and magnetic moments under pressure", "method": {"name": "r²SCAN+U (U = 1 eV on Cr), from cells of slightly less and more volume with the shape and atoms relaxed, at 0 K", "program": "dft", "known_error": "In our tests of r²SCAN on nine mostly stiff crystals without moments, the gap's dE/d ln V was on average 1.0 eV from the measured one and its dE/dP 7 meV per GPa, though a soft crystal's error per GPa can be many times that, and those tests say nothing of a magnet's slopes."}, "notes": ["The remaining notes are on the crystal's structure and ground state.", "In our tests on oxides, the gap in r²SCAN with a U missed measured ones by 0.5 eV on average, and was about as often too wide as too narrow.", "r²SCAN+U can choose the wrong magnetic order, or give one to a crystal that really has none."], "values": {"gap_slope_with_pressure_meV_per_GPa": -21.9, "gap_slope_with_log_volume_eV": 3.27, "least_direct_gap_slope_with_log_volume_eV": 2.98, "log_moment_slope_with_log_volume": 0.26, "hydrostatic_bulk_modulus_GPa": 149}, "structure": {"cell": {"a": 5.749, "c": 18.842}, "sites": [["Ba", "2a", 0, 0, 0], ["Ba", "2c", "1/3", "2/3", 0.25], ["Ba", "4f", "1/3", "2/3", 0.6409], ["Cr", "4e", 0, 0, 0.183], ["Nb", "4f", "1/3", "2/3", 0.0644], ["O", "6g", 0.5, 0, 0], ["O", "6h", 0.8496, 0.6992, 0.25], ["O", "12k", 0.1696, 0.3392, 0.1212]], "relaxed_in": "r²SCAN+U (U = 1 eV on Cr)", "starting_structure": "a calculated one from the Materials Project"}, "ground_state": {"method": "r²SCAN+U", "program": "dft", "energy_above_hull_meV_per_atom": 0, "band_gap_eV": 2.15, "magnetic_order": "antiferromagnetic"}, "notes_on_the_results": {"notes": ["With 2% less and more volume (steps of 0.02 in ln V), and the shape and atoms relaxed, in the same magnetic order, the pressure changes by +3.13 and −2.84 GPa, which is a bulk modulus of 149 GPa. Each 1% of volume changes a by 0.34% and c by 0.31%.", "The r²SCAN+U gap changes by −65 meV when squeezed and by +66 meV when stretched, so dE/d ln V is 3.27 eV and dE/dP is −21.9 meV per GPa.", "The least direct gap changes by −59 meV when squeezed and by +60 meV when stretched, so its dE/d ln V is 2.98 eV and its dE/dP is −20.0 meV per GPa.", "The integral of the spin density's size, which is 0.31 μB per atom, changes by −0.54% when squeezed and by +0.52% when stretched, so d ln m/d ln V is 0.26."]}, "run_times": {"this_property": ["r²SCAN+U relaxation in a fixed cell, 6 runs (80 atoms, 48 k-points, spin-polarised): from 1.8 min (2 steps) to 3.0 min (5 steps) on 16 vCPUs (AMD EPYC), summing to 15 min.", "r²SCAN+U single point with band energies, 3 runs (80 atoms, 48 k-points, bands at 41 k-points, spin-polarised): 2.5 to 2.8 min each on 16 vCPUs (AMD EPYC), summing to 7.9 min.", "Together these used 6.0 vCPU-hours."]}}